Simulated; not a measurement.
{"material": "amorphous SiO₂/largely crystalline HfO₂ with an oxide layer of 50% Ca and 50% Sn", "family": "dipole layers between amorphous silica and largely crystalline hafnia", "design": {"dopant": "Sn", "codopant": "Ca", "share": 50}, "added_cations_1e14_per_cm2": {"Ca": 3.63, "Sn": 3.63}, "method": "Learned potentials made this structure. NEP89 quenched the two films, and PET-MAD relaxed them, and then, with every mass set to 25 u, melted the middle of the stack at 5000 K, held it at 3200 K for 4.5 ps, cooled it to 1400 K in 9 ps and then to 100 K, and relaxed it. r²SCAN at 500 eV (PAW, Γ point, dipole correction) then relaxed it for up to 12 steps, towards 0.12 eV/Å. Atoms tagged 0 stayed where the potentials put them, and those tagged 2 moved as one body. The undoped stacks' and crystalline oxides' values were calculated beforehand in the DFT code, with the same PAW files. A threshold shift is the vacuum step of a blank, which is the same stack with a layer of HfO₂, less this stack's.", "check_against_measurements": "This method missed its check: for six elements, differences between mean shifts were 0.32 V off, where 0.25 was allowed and predicting no change gives 0.44. That supports a large change's direction, and not its size. The other quantities are unchecked. No measured shift was compared for Ca. No measured shift was compared for Sn.", "limits": "There is no silicon channel, gate metal or fixed charge, and the layer was put at the interface by hand. The potentials have no explicit long-range electrostatics. PET-MAD's energies favour large dipoles more than r²SCAN's do, so it probably exaggerates differences between layers. The slab's free faces can set its gap. The melt's height is fixed by an assumed volume for each oxide, which the added thickness mostly repeats.", "note": "This is one small glass. Its step scatters from glass to glass by 0.6 to 1.2 V, depending on the layer, so only the mean of many is a prediction. A state's shares are as the DFT code divides it among the atoms, and another division would give other shares.", "zero_of_the_shifts": "The blank only adds HfO₂ to HfO₂, which should shift nothing, yet its vacuum step lies 0.26 ± 0.05 V from that of the stack with no layer, for an unknown cause. So the zero of these shifts is unsure by about that much, and those from the blank were mostly more negative than the measured ones.", "threshold_shift_of_all_cells_V": {"mean": -0.522, "standard_error": 0.074, "cells": 123, "mean_from_the_stack_with_no_layer": -0.273}, "r2SCAN": {"vacuum_step_hafnia_less_silica_eV": -2.091, "slab_gap_eV": 2.516, "highest_filled_state_shares": {"Si": 0.04, "O": 0.94, "Hf": 0.0, "Sn": 0.0, "Ca": 0.02}, "lowest_empty_state_shares": {"Si": 0.02, "O": 0.58, "Hf": 0.06, "Sn": 0.3, "Ca": 0.04}, "threshold_shift_V": 0.07, "largest_force_left_eV_per_angstrom": 0.061, "dopants": {"Ca": {"effective_coordination_number": 4.06, "oxygen_bond_angstrom": 2.302, "share_of_its_oxygens_on_Si": 0.53, "share_of_its_oxygens_on_Hf": 0.47}, "Sn": {"effective_coordination_number": 4.86, "oxygen_bond_angstrom": 2.025, "share_of_its_oxygens_on_Si": 0.39, "share_of_its_oxygens_on_Hf": 0.5}}, "Si_O_Si_bridges": 43, "oxygens_on_one_Si": 10, "O_O_bonds": 0}, "structure_from_the_learned_potentials": {"cell_angstrom": [10.5, 10.5, 29.0], "elements": "Si O O Si O O Si O O O O O O O O O O O Si Si O Si O O O O Si Si O O Si O O Si Si O Si O Si Si O O O O Si Si O O O O O O O Si Si O O O Si Si Si O O Si O O O Si O O O Si O Hf Hf O Hf O O O Hf O O Hf O O O O O O Hf Hf Hf O O O O Hf O Hf Hf O O Hf Hf O O Hf O Hf Hf O Hf O Hf O Hf O O O O O Hf O O Hf O O O Hf O O O O O O O O O O O Hf O Hf O O O O Sn O Sn O Sn Ca Ca Ca O Sn Ca O O O O O", "tags": "11011001011100100110111101100100010001010000011110010010001101101000101011122212211221222112121122221112122112222112111122112212112121122122111211111111111111111111", "positions_angstrom": [[3.029, 8.308, 10.408], [3.345, 6.931, 9.638], [6.627, 9.704, 5.444], [10.064, 1.23, 10.966], [7.519, 6.491, 12.205], [6.718, 4.893, 7.638], [4.509, 2.993, 8.351], [5.893, 2.899, 9.181], [7.6, 8.615, 7.736], [0.918, 0.93, 11.83], [5.152, 5.843, 11.274], [6.482, 0.181, 12.967], [5.556, 5.339, 5.301], [1.045, 4.351, 5.962], [3.864, 9.614, 9.86], [8.348, 3.036, 8.301], [1.243, 9.675, 5.575], [7.359, 4.738, 10.251], [1.874, 4.255, 12.341], [0.204, 8.68, 6.352], [3.519, 7.928, 11.913], [7.791, 10.298, 12.112], [2.648, 0.406, 13.817], [9.32, 8.119, 9.869], [4.457, 6.346, 7.42], [8.619, 1.133, 11.669], [4.136, 6.476, 12.383], [7.862, 9.688, 6.521], [9.864, 2.401, 6.264], [10.204, 5.238, 9.67], [4.021, 10.445, 8.461], [7.293, 3.114, 5.853], [2.915, 6.08, 5.328], [0.469, 3.865, 9.708], [3.371, 5.82, 8.483], [4.822, 3.277, 6.772], [7.117, 3.914, 8.882], [10.204, 0.104, 9.795], [1.555, 5.878, 6.217], [6.68, 6.07, 10.871], [3.652, 4.265, 8.901], [3.831, 10.454, 5.34], [1.917, 5.953, 7.798], [3.85, 1.557, 8.55], [6.113, 4.17, 6.299], [1.578, 1.466, 13.192], [6.815, 7.218, 9.753], [7.352, 8.177, 14.551], [8.97, 9.47, 12.928], [1.891, 1.73, 6.193], [5.171, 9.845, 7.479], [1.756, 4.049, 10.739], [8.015, 0.734, 7.01], [0.844, 2.901, 6.698], [7.739, 6.77, 13.832], [9.223, 9.119, 5.843], [2.683, 10.059, 7.625], [0.941, 3.118, 8.311], [0.112, 9.08, 9.521], [7.746, 8.497, 9.434], [2.395, 0.167, 6.138], [3.01, 5.377, 12.638], [7.181, 5.55, 14.778], [8.362, 2.306, 6.83], [1.401, 8.55, 10.375], [4.749, 7.971, 5.422], [0.517, 7.113, 5.96], [4.431, 6.442, 5.806], [7.385, 9.607, 10.593], [0.293, 8.938, 7.959], [10.082, 2.721, 10.439], [5.069, 9.499, 5.88], [7.637, 3.762, 19.823], [6.443, 2.062, 19.535], [8.982, 0.204, 18.355], [3.73, 9.063, 21.88], [4.848, 7.315, 22.168], [6.213, 0.312, 23.641], [4.645, 7.388, 16.307], [3.729, 5.568, 21.88], [4.845, 0.314, 22.166], [4.483, 4.064, 16.025], [5.346, 5.626, 18.038], [7.511, 9.057, 23.269], [3.73, 2.066, 21.878], [1.816, 1.07, 16.607], [8.981, 5.561, 21.88], [6.257, 2.058, 21.682], [8.655, 0.308, 23.691], [9.677, 3.552, 16.268], [9.171, 7.28, 18.23], [2.263, 9.062, 23.273], [1.319, 5.568, 19.471], [3.406, 3.816, 23.692], [0.005, 5.55, 18.006], [5.104, 3.853, 19.939], [8.655, 3.806, 23.69], [4.845, 3.817, 22.166], [8.66, 7.31, 23.697], [7.508, 2.057, 23.267], [3.947, 0.249, 18.199], [10.431, 7.252, 19.985], [2.375, 3.506, 19.16], [2.26, 2.064, 23.268], [3.947, 7.318, 18.272], [0.964, 3.814, 23.642], [8.982, 9.057, 21.88], [1.25, 9.053, 19.532], [9.423, 7.438, 16.275], [10.099, 7.309, 22.172], [10.095, 3.809, 22.167], [1.011, 9.053, 21.689], [7.51, 5.558, 23.269], [10.335, 0.286, 20.07], [6.551, 9.016, 19.636], [3.412, 7.316, 23.699], [1.143, 2.013, 19.645], [8.003, 5.508, 18.022], [5.07, 0.347, 19.999], [2.631, 9.023, 17.667], [6.259, 9.056, 21.685], [6.218, 7.31, 23.642], [4.086, 4.002, 18.067], [2.414, 7.386, 19.698], [6.214, 3.812, 23.64], [2.26, 5.565, 23.272], [2.378, 0.389, 19.489], [1.007, 2.058, 21.684], [7.6, 0.278, 19.849], [9.085, 3.801, 18.288], [6.258, 5.56, 21.684], [7.693, 7.321, 19.784], [1.008, 5.558, 21.686], [10.401, 3.804, 19.984], [10.335, 9.096, 18.186], [3.406, 0.316, 23.691], [8.98, 2.057, 21.876], [2.486, 2.823, 12.95], [0.969, 7.309, 23.647], [0.964, 0.314, 23.642], [7.767, 9.058, 17.908], [6.628, 5.554, 19.598], [5.131, 7.299, 20.008], [10.096, 0.308, 22.167], [10.338, 1.906, 18.124], [9.376, 6.871, 13.774], [0.331, 1.815, 14.133], [9.268, 0.125, 16.107], [9.45, 8.836, 14.804], [5.152, 9.127, 18.184], [5.297, 5.74, 15.448], [4.88, 2.049, 18.043], [2.356, 9.895, 15.652], [10.341, 5.48, 15.253], [6.139, 9.092, 16.109], [9.986, 6.324, 11.536], [4.939, 6.701, 13.742], [10.485, 1.761, 16.033], [4.78, 1.111, 13.882], [4.29, 10.476, 15.979], [2.788, 5.638, 17.964], [7.835, 2.014, 18.01], [0.55, 4.805, 13.048], [0.978, 8.793, 14.842]]}, "structure_after_r2SCAN": {"cell_angstrom": [10.5, 10.5, 29.0], "elements": "Si O O Si O O Si O O O O O O O O O O O Si Si O Si O O O O Si Si O O Si O O Si Si O Si O Si Si O O O O Si Si O O O O O O O Si Si O O O Si Si Si O O Si O O O Si O O O Si O Hf Hf O Hf O O O Hf O O Hf O O O O O O Hf Hf Hf O O O O Hf O Hf Hf O O Hf Hf O O Hf O Hf Hf O Hf O Hf O Hf O O O O O Hf O O Hf O O O Hf O O O O O O O O O O O Hf O Hf O O O O Sn O Sn O Sn Ca Ca Ca O Sn Ca O O O O O", "tags": "11011001011100100110111101100100010001010000011110010010001101101000101011122212211221222112121122221112122112222112111122112212112121122122111211111111111111111111", "positions_angstrom": [[2.995, 8.312, 10.401], [3.297, 6.942, 9.622], [6.627, 9.704, 5.444], [10.039, 1.213, 10.899], [7.495, 6.458, 12.122], [6.718, 4.893, 7.638], [4.509, 2.993, 8.351], [5.886, 2.91, 9.195], [7.6, 8.615, 7.736], [1.0, 0.914, 11.588], [5.133, 5.808, 11.12], [6.503, 0.096, 12.986], [5.556, 5.339, 5.301], [1.045, 4.351, 5.962], [3.849, 9.607, 9.86], [8.348, 3.036, 8.301], [1.243, 9.675, 5.575], [7.399, 4.734, 10.231], [1.942, 4.155, 12.291], [0.204, 8.68, 6.352], [3.483, 7.869, 11.894], [7.785, 10.225, 12.075], [2.71, 0.27, 13.574], [9.299, 8.096, 9.858], [4.457, 6.346, 7.42], [8.661, 1.064, 11.722], [4.155, 6.413, 12.274], [7.862, 9.688, 6.521], [9.864, 2.401, 6.264], [10.277, 5.233, 9.676], [4.021, 10.445, 8.461], [7.293, 3.114, 5.853], [2.915, 6.08, 5.328], [0.466, 3.825, 9.708], [3.371, 5.82, 8.483], [4.822, 3.277, 6.772], [7.117, 3.914, 8.882], [10.092, 0.09, 9.723], [1.555, 5.878, 6.217], [6.675, 6.059, 10.792], [3.652, 4.265, 8.901], [3.831, 10.454, 5.34], [1.917, 5.953, 7.798], [3.85, 1.557, 8.55], [6.113, 4.17, 6.299], [1.643, 1.349, 12.989], [6.797, 7.217, 9.696], [7.407, 7.986, 14.485], [8.949, 9.29, 12.784], [1.891, 1.73, 6.193], [5.171, 9.845, 7.479], [1.78, 3.898, 10.709], [8.015, 0.734, 7.01], [0.844, 2.901, 6.698], [7.739, 6.585, 13.74], [9.223, 9.119, 5.843], [2.683, 10.059, 7.625], [0.941, 3.118, 8.311], [0.074, 9.077, 9.51], [7.734, 8.491, 9.409], [2.395, 0.167, 6.138], [3.094, 5.259, 12.569], [7.147, 5.35, 14.641], [8.362, 2.306, 6.83], [1.368, 8.58, 10.383], [4.749, 7.971, 5.422], [0.517, 7.113, 5.96], [4.431, 6.442, 5.806], [7.351, 9.612, 10.546], [0.293, 8.938, 7.959], [10.003, 2.718, 10.41], [5.069, 9.499, 5.88], [7.59, 3.581, 19.526], [6.411, 1.879, 19.23], [8.942, 0.019, 18.071], [3.701, 8.875, 21.576], [4.818, 7.126, 21.865], [6.184, 0.123, 23.338], [4.485, 7.24, 16.022], [3.7, 5.38, 21.577], [4.816, 0.125, 21.862], [4.394, 3.876, 15.708], [5.327, 5.444, 17.655], [7.482, 8.869, 22.966], [3.701, 1.877, 21.575], [1.78, 0.911, 16.359], [8.952, 5.372, 21.577], [6.228, 1.869, 21.379], [8.626, 0.119, 23.388], [9.638, 3.375, 15.995], [9.135, 7.098, 17.982], [2.233, 8.873, 22.97], [1.28, 5.371, 19.182], [3.377, 3.627, 23.389], [-0.022, 5.34, 17.718], [5.06, 3.708, 19.618], [8.626, 3.618, 23.387], [4.816, 3.628, 21.863], [8.631, 7.121, 23.394], [7.478, 1.868, 22.964], [3.904, 0.082, 17.925], [10.392, 7.045, 19.696], [2.338, 3.298, 18.84], [2.231, 1.875, 22.965], [3.875, 7.157, 17.98], [0.935, 3.626, 23.339], [8.953, 8.869, 21.576], [1.223, 8.887, 19.244], [9.544, 7.272, 16.078], [10.07, 7.121, 21.868], [10.066, 3.62, 21.864], [0.982, 8.864, 21.386], [7.481, 5.37, 22.966], [10.298, 0.12, 19.779], [6.508, 8.836, 19.326], [3.382, 7.128, 23.396], [1.1, 1.825, 19.346], [7.971, 5.338, 17.743], [5.036, 0.167, 19.706], [2.581, 8.867, 17.398], [6.229, 8.867, 21.382], [6.189, 7.121, 23.339], [4.037, 3.803, 17.76], [2.358, 7.206, 19.41], [6.185, 3.624, 23.337], [2.23, 5.376, 22.969], [2.34, 0.212, 19.221], [0.978, 1.869, 21.381], [7.557, 0.098, 19.556], [9.042, 3.622, 17.999], [6.229, 5.371, 21.381], [7.639, 7.142, 19.514], [0.979, 5.369, 21.383], [10.367, 3.615, 19.694], [10.29, 8.924, 17.941], [3.377, 0.127, 23.388], [8.95, 1.868, 21.573], [2.556, 2.72, 12.899], [0.939, 7.12, 23.344], [0.935, 0.125, 23.338], [7.731, 8.866, 17.618], [6.576, 5.378, 19.283], [5.086, 7.087, 19.692], [10.067, 0.12, 21.864], [10.283, 1.73, 17.844], [9.371, 6.66, 13.662], [0.347, 1.609, 13.893], [9.257, -0.042, 15.863], [9.452, 8.668, 14.637], [5.103, 8.952, 17.889], [5.264, 5.582, 15.278], [4.855, 1.873, 17.751], [2.348, 9.761, 15.371], [10.445, 5.328, 15.114], [6.013, 8.964, 15.767], [10.034, 6.339, 11.486], [5.04, 6.609, 13.584], [10.454, 1.596, 15.769], [4.782, 1.215, 13.77], [4.243, 10.381, 15.758], [2.756, 5.448, 17.7], [7.783, 1.833, 17.714], [0.63, 4.706, 13.003], [0.973, 8.674, 14.565]]}, "run_times": ["melt and quench of 2 cells with the learned potential PET-MAD, 64 runs (164 atoms): 2,916 to 5,098 s each on 4 vCPUs (AMD EPYC, Intel Xeon).", "r²SCAN relaxation, 128 runs (164 atoms): 119 to 1,020 s each on 16 vCPUs (AMD EPYC, Intel Xeon).", "HSE06 single point, 2 runs (164 atoms): 821 to 843 s each on 16 vCPUs (Intel Xeon)."]}